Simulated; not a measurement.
{"series": "H₂ molecules in amorphous Ga–Zn oxides", "what_changes": "Zn's share of the cations, and the rate of cooling where the members' names differ in it", "about": "These values are gathered from the members' own records, and the series may have further members that aren't given here. A pair of members is compared in the methods that have both. The methods disagree on it if two put it in opposite orders, each by more than any stated margin, and it's otherwise too close to tell if one is within that margin. Signs are counted likewise. A percentage is null where the mean size is within the margin. Agreement between methods doesn't show that they're right.", "quantities": [{"quantity": "the mean over sites of the formation energy at charge 0, where H₂ stays whole, in eV", "methods_and_checks": ["Plane-wave PAW DFT, in periodic amorphous cells of about 72 metal atoms that a learned potential quenched and r²SCAN relaxed. r²SCAN found the structures, and the hybrids are single points there. DD-PBE0 has 1/ε∞ of exact exchange, and HISS is a double range-separated hybrid. \"HSE06, relaxed\" is no single point, but has each structure converged again in HSE06. At each charge DFT relaxed starting structures about the site, and for a full shell that stayed there a learned potential proposed more. The lowest form at the site was taken, which needn't be the lowest in the cell. Where hops were searched, it then settled, step by step, into any lower minimum that it reaches with its electrons kept, either over less than 0.2 eV or, if that minimum is no hop away, by a way no higher than its lowest hop. Values are for the settled form unless they say otherwise. Only intact H₂ was searched, and a split pair may lie lower. Its turning is treated as a harmonic vibration, which is crude in a wide void. A formation energy has the Fermi level at the conduction edge, counts O from ½O₂ and H from ½H₂ at rest, and has Kumagai and Oba's correction for a charge's images. A level (q/q′) is the Fermi level at which those charges tie. Levels are counted from the same method's conduction edge in the perfect cell, with its atoms at rest, so a negative one is in the gap and a positive one in the band. A site that has no such form, as one that traps nothing, has no value. Two sites of a cell that give the same values, as where they lead to one form, count once. The methods share their sites, so they can agree on a difference that is only the sites' scatter, and the margin is only about one standard error of a difference. From each method's conduction edge, 29 levels lay on average 0.57 eV higher in r²SCAN than in the RPA with G₀W₀'s edge, and 0.40 higher in HSE06 (19 and 14% of G₀W₀'s gap). DD-PBE0's and HISS's differed from the RPA's by 2 and 5% of it (root mean squares), though their gaps are 17% wider. In a larger sample r²SCAN's offset from the RPA was about 60% greater in Ga₂O₃ than in In-rich films, and HSE06's 35% (from seven and eight levels), so both probably understate a fall in levels with Ga. Shallow forms may ionise in a larger cell, and are commonest in films with little Ga. We found no measured energy of H₂ in such a film, so that is unchecked. In crystalline ZnO, r²SCAN's harmonic H–H stretch was 1.4% under the one that measured lines imply."], "members": [{"member": "In:Ga:Zn = 0:1:0, cooled at 10 K/ps", "note": "Over 8 of 8 sites, with a standard error of about 0.05.", "r²SCAN": 0.12, "HSE06": 0.22, "DD-PBE0": 0.2, "HISS": 0.17, "HSE06, relaxed": 0.22}, {"member": "In:Ga:Zn = 0:5:1, cooled at 10 K/ps", "note": "Over 7 of 8 sites, with a standard error of about 0.05.", "r²SCAN": 0.19, "HSE06": 0.29, "DD-PBE0": 0.27, "HISS": 0.24, "HSE06, relaxed": 0.3}, {"member": "In:Ga:Zn = 0:2:1, cooled at 10 K/ps", "note": "Over 8 of 8 sites, with a standard error of about 0.03.", "r²SCAN": 0.04, "HSE06": 0.14, "DD-PBE0": 0.12, "HISS": 0.08, "HSE06, relaxed": 0.14}, {"member": "In:Ga:Zn = 0:1:1, cooled at 10 K/ps", "note": "Over 8 of 8 sites, with a standard error of about 0.04.", "r²SCAN": 0.12, "HSE06": 0.23, "DD-PBE0": 0.21, "HISS": 0.17, "HSE06, relaxed": 0.23}, {"member": "In:Ga:Zn = 0:1:2, cooled at 30 K/ps", "note": "Over 7 of 7 sites, with a standard error of about 0.03.", "r²SCAN": -0.03, "HSE06": 0.07, "DD-PBE0": 0.06, "HISS": 0.03, "HSE06, relaxed": 0.07}, {"member": "In:Ga:Zn = 0:1:5, cooled at 30 K/ps", "note": "Over 7 of 7 sites, with a standard error of about 0.04.", "r²SCAN": 0.05, "HSE06": 0.17, "DD-PBE0": 0.15, "HISS": 0.1, "HSE06, relaxed": 0.17}], "agreement": {"margin": 0.07, "all methods": {"on_each_member's_sign": {"agree": 3, "disagree": 0, "too_close_to_tell": 3}, "on_each_pair's_order": {"agree": 7, "disagree": 0, "too_close_to_tell": 8}}, "HSE06 against r²SCAN": {"on_each_member's_sign": {"agree": 3, "disagree": 0, "too_close_to_tell": 3}, "on_each_pair's_order": {"agree": 8, "disagree": 0, "too_close_to_tell": 7}, "mean_difference": 0.105, "mean_absolute_difference_as_percent_of_the_mean_size": 114.5, "mean_absolute_difference_in_changes_between_members_as_percent_of_their_mean_size": 9.2}, "DD-PBE0 against r²SCAN": {"on_each_member's_sign": {"agree": 3, "disagree": 0, "too_close_to_tell": 3}, "on_each_pair's_order": {"agree": 8, "disagree": 0, "too_close_to_tell": 7}, "mean_difference": 0.0867, "mean_absolute_difference_as_percent_of_the_mean_size": 94.5, "mean_absolute_difference_in_changes_between_members_as_percent_of_their_mean_size": 9.9}, "HISS against r²SCAN": {"on_each_member's_sign": {"agree": 3, "disagree": 0, "too_close_to_tell": 3}, "on_each_pair's_order": {"agree": 7, "disagree": 0, "too_close_to_tell": 8}, "mean_difference": 0.05, "mean_absolute_difference_as_percent_of_the_mean_size": 54.5, "mean_absolute_difference_in_changes_between_members_as_percent_of_their_mean_size": 7.1}, "HSE06, relaxed against r²SCAN": {"on_each_member's_sign": {"agree": 3, "disagree": 0, "too_close_to_tell": 3}, "on_each_pair's_order": {"agree": 8, "disagree": 0, "too_close_to_tell": 7}, "mean_difference": 0.107, "mean_absolute_difference_as_percent_of_the_mean_size": 116.4, "mean_absolute_difference_in_changes_between_members_as_percent_of_their_mean_size": 9.9}}}, {"quantity": "the mean over sites of the barrier of the lowest hop found at charge 0 (from H₂ to one H on metal and a hydroxyl), in eV", "methods_and_checks": ["Plane-wave PAW DFT, in periodic amorphous cells of about 72 metal atoms that a learned potential quenched and r²SCAN relaxed. r²SCAN found the structures, and the hybrids are single points there. DD-PBE0 has 1/ε∞ of exact exchange, and HISS is a double range-separated hybrid. \"HSE06, relaxed\" is no single point, but has each structure converged again in HSE06. At each charge DFT relaxed starting structures about the site, and for a full shell that stayed there a learned potential proposed more. The lowest form at the site was taken, which needn't be the lowest in the cell. Where hops were searched, it then settled, step by step, into any lower minimum that it reaches with its electrons kept, either over less than 0.2 eV or, if that minimum is no hop away, by a way no higher than its lowest hop. Values are for the settled form unless they say otherwise. Only intact H₂ was searched, and a split pair may lie lower. Its turning is treated as a harmonic vibration, which is crude in a wide void. A hop moves an O or H by over 1.5 Å to another site, or changes what an H is bonded to. It keeps any trapped electrons at every minimum and saddle on its way, and in r²SCAN has a barrier back of at least 0.15 eV. Its barrier is r²SCAN's highest saddle over the start, with no zero-point energy or correction for images. Where it has several, those within 0.1 eV of that one were tested too, and some lower ones, as where its prefactor is large. Its rate adds the waiting time over any of them that lengthens the wait by a quarter or more in some method. An untested one may still be the slowest. A rate is along that one way, and counts no time in any minimum but the start. A hop's end may fall further. A single hop may be undone, so these aren't the activation energies of diffusion. A hop is a site's lowest of its sort in r²SCAN, even where the defect would sooner ionise. A site has no value where none of that sort was converged, and may have none where its search suggests a lower one, so those that have one needn't be typical. Nor has it one in a method in which the hop is shallow, with a filled level at its start or a counted saddle over the conduction edge or within 0.3 eV of it. Two sites of a cell that give the same values, as where they lead to one form, count once. The methods share their sites, so they can agree on a difference that is only the sites' scatter, and the margin is only about one standard error of a difference. Against the RPA at the same structures, 36 barriers of defects with H were on average 12% lower in r²SCAN, and 7 to 8% in HSE06 and DD-PBE0, while HISS's scattered by 12%. For 24 of bare vacancies, the root mean square difference was 5% in HSE06 and DD-PBE0, 10% in r²SCAN and 14% in HISS. Converged again in cells eight times as large, in r²SCAN at the lower cutoff, 61 barriers moved by 0.10 eV (root mean square; 12% of their mean), and most where the defect rearranges the film widely. Nine more had saddles whose filled level lay over r²SCAN's conduction edge or within 0.3 eV of it, and at least four of those ionised. Even with their electrons kept at the defect, the nine fell by 25% on average (17% in HSE06 at those structures), and two by over 75%. We found no measured barrier or rate that is known to be this defect's, so these values are unchecked. Models of films' anneals and transistors' drift that were built on like calculations have missed their tests against measurements."], "members": [{"member": "In:Ga:Zn = 0:1:0, cooled at 10 K/ps", "note": "Over 8 of 8 sites, with a standard error of about 0.12.", "r²SCAN": 0.89, "HSE06": 0.89, "DD-PBE0": 0.91, "HISS": 0.97, "HSE06, relaxed": 0.9}, {"member": "In:Ga:Zn = 0:5:1, cooled at 10 K/ps", "note": "Over 7 of 8 sites, with a standard error of about 0.08.", "r²SCAN": 0.86, "HSE06": 0.87, "DD-PBE0": 0.89, "HISS": 0.96, "HSE06, relaxed": 0.87}, {"member": "In:Ga:Zn = 0:2:1, cooled at 10 K/ps", "note": "Over 7 of 8 sites, with a standard error of about 0.09.", "r²SCAN": 0.73, "HSE06": 0.76, "DD-PBE0": 0.81, "HISS": 0.91, "HSE06, relaxed": 0.76}, {"member": "In:Ga:Zn = 0:1:1, cooled at 10 K/ps", "note": "Over 8 of 8 sites, with a standard error of about 0.13.", "r²SCAN": 0.63, "HSE06": 0.65, "DD-PBE0": 0.68, "HISS": 0.75, "HSE06, relaxed": 0.65}, {"member": "In:Ga:Zn = 0:1:2, cooled at 30 K/ps", "note": "Over 7 of 7 sites, with a standard error of about 0.08.", "r²SCAN": 0.46, "HSE06": 0.46, "DD-PBE0": 0.47, "HISS": 0.51, "HSE06, relaxed": 0.46}, {"member": "In:Ga:Zn = 0:1:5, cooled at 30 K/ps", "note": "Over 7 of 7 sites, with a standard error of about 0.08.", "r²SCAN": 0.53, "HSE06": 0.53, "DD-PBE0": 0.55, "HISS": 0.62, "HSE06, relaxed": 0.54}], "agreement": {"margin": 0.19, "all methods": {"on_each_member's_sign": {"agree": 6, "disagree": 0}, "on_each_pair's_order": {"agree": 8, "disagree": 0, "too_close_to_tell": 7}}, "HSE06 against r²SCAN": {"on_each_member's_sign": {"agree": 6, "disagree": 0}, "on_each_pair's_order": {"agree": 8, "disagree": 0, "too_close_to_tell": 7}, "mean_difference": 0.01, "mean_absolute_difference_as_percent_of_the_mean_size": 1.5, "mean_absolute_difference_in_changes_between_members_as_percent_of_their_mean_size": 6.8}, "DD-PBE0 against r²SCAN": {"on_each_member's_sign": {"agree": 6, "disagree": 0}, "on_each_pair's_order": {"agree": 8, "disagree": 0, "too_close_to_tell": 7}, "mean_difference": 0.035, "mean_absolute_difference_as_percent_of_the_mean_size": 5.1, "mean_absolute_difference_in_changes_between_members_as_percent_of_their_mean_size": 13.9}, "HISS against r²SCAN": {"on_each_member's_sign": {"agree": 6, "disagree": 0}, "on_each_pair's_order": {"agree": 8, "disagree": 0, "too_close_to_tell": 7}, "mean_difference": 0.103, "mean_absolute_difference_as_percent_of_the_mean_size": 15.1, "mean_absolute_difference_in_changes_between_members_as_percent_of_their_mean_size": 24.1}, "HSE06, relaxed against r²SCAN": {"on_each_member's_sign": {"agree": 6, "disagree": 0}, "on_each_pair's_order": {"agree": 8, "disagree": 0, "too_close_to_tell": 7}, "mean_difference": 0.0133, "mean_absolute_difference_as_percent_of_the_mean_size": 2.0, "mean_absolute_difference_in_changes_between_members_as_percent_of_their_mean_size": 5.6}}}, {"quantity": "the mean over sites of log10 of the rate per second of the lowest hop found at charge 0 (from H₂ to one H on metal and a hydroxyl), at 400 °C", "methods_and_checks": ["Plane-wave PAW DFT, in periodic amorphous cells of about 72 metal atoms that a learned potential quenched and r²SCAN relaxed. r²SCAN found the structures, and the hybrids are single points there. DD-PBE0 has 1/ε∞ of exact exchange, and HISS is a double range-separated hybrid. \"HSE06, relaxed\" is no single point, but has each structure converged again in HSE06. At each charge DFT relaxed starting structures about the site, and for a full shell that stayed there a learned potential proposed more. The lowest form at the site was taken, which needn't be the lowest in the cell. Where hops were searched, it then settled, step by step, into any lower minimum that it reaches with its electrons kept, either over less than 0.2 eV or, if that minimum is no hop away, by a way no higher than its lowest hop. Values are for the settled form unless they say otherwise. Only intact H₂ was searched, and a split pair may lie lower. Its turning is treated as a harmonic vibration, which is crude in a wide void. A hop moves an O or H by over 1.5 Å to another site, or changes what an H is bonded to. It keeps any trapped electrons at every minimum and saddle on its way, and in r²SCAN has a barrier back of at least 0.15 eV. Its barrier is r²SCAN's highest saddle over the start, with no zero-point energy or correction for images. Where it has several, those within 0.1 eV of that one were tested too, and some lower ones, as where its prefactor is large. Its rate adds the waiting time over any of them that lengthens the wait by a quarter or more in some method. An untested one may still be the slowest. A rate is along that one way, and counts no time in any minimum but the start. A hop's end may fall further. A single hop may be undone, so these aren't the activation energies of diffusion. A hop is a site's lowest of its sort in r²SCAN, even where the defect would sooner ionise. A site has no value where none of that sort was converged, and may have none where its search suggests a lower one, so those that have one needn't be typical. Nor has it one in a method in which the hop is shallow, with a filled level at its start or a counted saddle over the conduction edge or within 0.3 eV of it. Rates are from harmonic transition-state theory with quantum modes and no thermal expansion, times Skodje and Truhlar's tunnelling factor for a parabolic barrier. A prefactor is one saddle's rate divided by exp(−barrier/kT), so it includes the zero-point energy, which the barrier leaves out. Every method's rate has r²SCAN's prefactor, in which any other mode within 15 cm⁻¹ of zero counts as 15. Two sites of a cell that give the same values, as where they lead to one form, count once. The methods share their sites, so they can agree on a difference that is only the sites' scatter, and the margin is only about one standard error of a difference. Against the RPA at the same structures, 36 barriers of defects with H were on average 12% lower in r²SCAN, and 7 to 8% in HSE06 and DD-PBE0, while HISS's scattered by 12%. For 24 of bare vacancies, the root mean square difference was 5% in HSE06 and DD-PBE0, 10% in r²SCAN and 14% in HISS. Converged again in cells eight times as large, in r²SCAN at the lower cutoff, 61 barriers moved by 0.10 eV (root mean square; 12% of their mean), and most where the defect rearranges the film widely. Nine more had saddles whose filled level lay over r²SCAN's conduction edge or within 0.3 eV of it, and at least four of those ionised. Even with their electrons kept at the defect, the nine fell by 25% on average (17% in HSE06 at those structures), and two by over 75%. We found no measured barrier or rate that is known to be this defect's, so these values are unchecked. Models of films' anneals and transistors' drift that were built on like calculations have missed their tests against measurements."], "members": [{"member": "In:Ga:Zn = 0:1:0, cooled at 10 K/ps", "note": "Over 8 of 8 sites, with a standard error of about 0.88.", "r²SCAN": 5.5, "HSE06": 5.5, "DD-PBE0": 5.3, "HISS": 4.9, "HSE06, relaxed": 5.4}, {"member": "In:Ga:Zn = 0:5:1, cooled at 10 K/ps", "note": "Over 7 of 8 sites, with a standard error of about 0.61.", "r²SCAN": 5.5, "HSE06": 5.4, "DD-PBE0": 5.3, "HISS": 4.7, "HSE06, relaxed": 5.4}, {"member": "In:Ga:Zn = 0:2:1, cooled at 10 K/ps", "note": "Over 7 of 8 sites, with a standard error of about 0.71.", "r²SCAN": 6.7, "HSE06": 6.5, "DD-PBE0": 6.1, "HISS": 5.3, "HSE06, relaxed": 6.4}, {"member": "In:Ga:Zn = 0:1:1, cooled at 10 K/ps", "note": "Over 8 of 8 sites, with a standard error of about 0.88.", "r²SCAN": 7.3, "HSE06": 7.2, "DD-PBE0": 7.0, "HISS": 6.4, "HSE06, relaxed": 7.2}, {"member": "In:Ga:Zn = 0:1:2, cooled at 30 K/ps", "note": "Over 7 of 7 sites, with a standard error of about 0.54.", "r²SCAN": 8.3, "HSE06": 8.3, "DD-PBE0": 8.2, "HISS": 7.9, "HSE06, relaxed": 8.3}, {"member": "In:Ga:Zn = 0:1:5, cooled at 30 K/ps", "note": "Over 7 of 7 sites, with a standard error of about 0.70.", "r²SCAN": 8.4, "HSE06": 8.4, "DD-PBE0": 8.2, "HISS": 7.7, "HSE06, relaxed": 8.4}], "agreement": {"margin": 1.25, "all methods": {"on_each_member's_sign": {"agree": 6, "disagree": 0}, "on_each_pair's_order": {"agree": 8, "disagree": 0, "too_close_to_tell": 7}}, "HSE06 against r²SCAN": {"on_each_member's_sign": {"agree": 6, "disagree": 0}, "on_each_pair's_order": {"agree": 8, "disagree": 0, "too_close_to_tell": 7}, "mean_difference": -0.0667, "mean_absolute_difference_as_percent_of_the_mean_size": 1.0, "mean_absolute_difference_in_changes_between_members_as_percent_of_their_mean_size": 6.0}, "DD-PBE0 against r²SCAN": {"on_each_member's_sign": {"agree": 6, "disagree": 0}, "on_each_pair's_order": {"agree": 8, "disagree": 0, "too_close_to_tell": 7}, "mean_difference": -0.267, "mean_absolute_difference_as_percent_of_the_mean_size": 3.8, "mean_absolute_difference_in_changes_between_members_as_percent_of_their_mean_size": 11.9}, "HISS against r²SCAN": {"on_each_member's_sign": {"agree": 6, "disagree": 0}, "on_each_pair's_order": {"agree": 8, "disagree": 0, "too_close_to_tell": 7}, "mean_difference": -0.8, "mean_absolute_difference_as_percent_of_the_mean_size": 11.5, "mean_absolute_difference_in_changes_between_members_as_percent_of_their_mean_size": 25.5}, "HSE06, relaxed against r²SCAN": {"on_each_member's_sign": {"agree": 6, "disagree": 0}, "on_each_pair's_order": {"agree": 8, "disagree": 0, "too_close_to_tell": 7}, "mean_difference": -0.1, "mean_absolute_difference_as_percent_of_the_mean_size": 1.4, "mean_absolute_difference_in_changes_between_members_as_percent_of_their_mean_size": 7.7}}}, {"quantity": "the mean over sites of the barrier of the lowest hop found at charge 0 (H₂ moves to another place), in eV", "methods_and_checks": ["Plane-wave PAW DFT, in periodic amorphous cells of about 72 metal atoms that a learned potential quenched and r²SCAN relaxed. r²SCAN found the structures, and the hybrids are single points there. DD-PBE0 has 1/ε∞ of exact exchange, and HISS is a double range-separated hybrid. \"HSE06, relaxed\" is no single point, but has each structure converged again in HSE06. At each charge DFT relaxed starting structures about the site, and for a full shell that stayed there a learned potential proposed more. The lowest form at the site was taken, which needn't be the lowest in the cell. Where hops were searched, it then settled, step by step, into any lower minimum that it reaches with its electrons kept, either over less than 0.2 eV or, if that minimum is no hop away, by a way no higher than its lowest hop. Values are for the settled form unless they say otherwise. Only intact H₂ was searched, and a split pair may lie lower. Its turning is treated as a harmonic vibration, which is crude in a wide void. A hop moves an O or H by over 1.5 Å to another site, or changes what an H is bonded to. It keeps any trapped electrons at every minimum and saddle on its way, and in r²SCAN has a barrier back of at least 0.15 eV. Its barrier is r²SCAN's highest saddle over the start, with no zero-point energy or correction for images. Where it has several, those within 0.1 eV of that one were tested too, and some lower ones, as where its prefactor is large. Its rate adds the waiting time over any of them that lengthens the wait by a quarter or more in some method. An untested one may still be the slowest. A rate is along that one way, and counts no time in any minimum but the start. A hop's end may fall further. A single hop may be undone, so these aren't the activation energies of diffusion. A hop is a site's lowest of its sort in r²SCAN, even where the defect would sooner ionise. A site has no value where none of that sort was converged, and may have none where its search suggests a lower one, so those that have one needn't be typical. Nor has it one in a method in which the hop is shallow, with a filled level at its start or a counted saddle over the conduction edge or within 0.3 eV of it. Two sites of a cell that give the same values, as where they lead to one form, count once. The methods share their sites, so they can agree on a difference that is only the sites' scatter, and the margin is only about one standard error of a difference. Against the RPA at the same structures, 36 barriers of defects with H were on average 12% lower in r²SCAN, and 7 to 8% in HSE06 and DD-PBE0, while HISS's scattered by 12%. For 24 of bare vacancies, the root mean square difference was 5% in HSE06 and DD-PBE0, 10% in r²SCAN and 14% in HISS. Converged again in cells eight times as large, in r²SCAN at the lower cutoff, 61 barriers moved by 0.10 eV (root mean square; 12% of their mean), and most where the defect rearranges the film widely. Nine more had saddles whose filled level lay over r²SCAN's conduction edge or within 0.3 eV of it, and at least four of those ionised. Even with their electrons kept at the defect, the nine fell by 25% on average (17% in HSE06 at those structures), and two by over 75%. We found no measured barrier or rate that is known to be this defect's, so these values are unchecked. Models of films' anneals and transistors' drift that were built on like calculations have missed their tests against measurements."], "members": [{"member": "In:Ga:Zn = 0:1:0, cooled at 10 K/ps", "note": "Over 8 of 8 sites, with a standard error of about 0.08.", "r²SCAN": 1.4, "HSE06": 1.38, "DD-PBE0": 1.38, "HISS": 1.4, "HSE06, relaxed": 1.39}, {"member": "In:Ga:Zn = 0:5:1, cooled at 10 K/ps", "note": "Over 7 of 8 sites, with a standard error of about 0.18.", "r²SCAN": 0.91, "HSE06": 0.89, "DD-PBE0": 0.89, "HISS": 0.89, "HSE06, relaxed": 0.89}, {"member": "In:Ga:Zn = 0:2:1, cooled at 10 K/ps", "note": "Over 8 of 8 sites, with a standard error of about 0.14.", "r²SCAN": 0.73, "HSE06": 0.73, "DD-PBE0": 0.72, "HISS": 0.71, "HSE06, relaxed": 0.74}, {"member": "In:Ga:Zn = 0:1:1, cooled at 10 K/ps", "note": "Over 8 of 8 sites, with a standard error of about 0.15.", "r²SCAN": 0.76, "HSE06": 0.75, "DD-PBE0": 0.75, "HISS": 0.77, "HSE06, relaxed": 0.75}, {"member": "In:Ga:Zn = 0:1:2, cooled at 30 K/ps", "note": "Over 7 of 7 sites, with a standard error of about 0.12.", "r²SCAN": 0.86, "HSE06": 0.87, "DD-PBE0": 0.85, "HISS": 0.84, "HSE06, relaxed": 0.87}, {"member": "In:Ga:Zn = 0:1:5, cooled at 30 K/ps", "note": "Over 6 of 7 sites, with a standard error of about 0.12.", "r²SCAN": 0.85, "HSE06": 0.85, "DD-PBE0": 0.86, "HISS": 0.88, "HSE06, relaxed": 0.85}], "agreement": {"margin": 0.25, "all methods": {"on_each_member's_sign": {"agree": 6, "disagree": 0}, "on_each_pair's_order": {"agree": 5, "disagree": 0, "too_close_to_tell": 10}}, "HSE06 against r²SCAN": {"on_each_member's_sign": {"agree": 6, "disagree": 0}, "on_each_pair's_order": {"agree": 5, "disagree": 0, "too_close_to_tell": 10}, "mean_difference": -0.00667, "mean_absolute_difference_as_percent_of_the_mean_size": 1.1, "mean_absolute_difference_in_changes_between_members_as_percent_of_their_mean_size": 5.8}, "DD-PBE0 against r²SCAN": {"on_each_member's_sign": {"agree": 6, "disagree": 0}, "on_each_pair's_order": {"agree": 5, "disagree": 0, "too_close_to_tell": 10}, "mean_difference": -0.01, "mean_absolute_difference_as_percent_of_the_mean_size": 1.5, "mean_absolute_difference_in_changes_between_members_as_percent_of_their_mean_size": 4.7}, "HISS against r²SCAN": {"on_each_member's_sign": {"agree": 6, "disagree": 0}, "on_each_pair's_order": {"agree": 5, "disagree": 0, "too_close_to_tell": 10}, "mean_difference": -0.00333, "mean_absolute_difference_as_percent_of_the_mean_size": 1.8, "mean_absolute_difference_in_changes_between_members_as_percent_of_their_mean_size": 9.4}, "HSE06, relaxed against r²SCAN": {"on_each_member's_sign": {"agree": 6, "disagree": 0}, "on_each_pair's_order": {"agree": 5, "disagree": 0, "too_close_to_tell": 10}, "mean_difference": -0.00333, "mean_absolute_difference_as_percent_of_the_mean_size": 1.1, "mean_absolute_difference_in_changes_between_members_as_percent_of_their_mean_size": 5.8}}}, {"quantity": "the mean over sites of log10 of the rate per second of the lowest hop found at charge 0 (H₂ moves to another place), at 400 °C", "methods_and_checks": ["Plane-wave PAW DFT, in periodic amorphous cells of about 72 metal atoms that a learned potential quenched and r²SCAN relaxed. r²SCAN found the structures, and the hybrids are single points there. DD-PBE0 has 1/ε∞ of exact exchange, and HISS is a double range-separated hybrid. \"HSE06, relaxed\" is no single point, but has each structure converged again in HSE06. At each charge DFT relaxed starting structures about the site, and for a full shell that stayed there a learned potential proposed more. The lowest form at the site was taken, which needn't be the lowest in the cell. Where hops were searched, it then settled, step by step, into any lower minimum that it reaches with its electrons kept, either over less than 0.2 eV or, if that minimum is no hop away, by a way no higher than its lowest hop. Values are for the settled form unless they say otherwise. Only intact H₂ was searched, and a split pair may lie lower. Its turning is treated as a harmonic vibration, which is crude in a wide void. A hop moves an O or H by over 1.5 Å to another site, or changes what an H is bonded to. It keeps any trapped electrons at every minimum and saddle on its way, and in r²SCAN has a barrier back of at least 0.15 eV. Its barrier is r²SCAN's highest saddle over the start, with no zero-point energy or correction for images. Where it has several, those within 0.1 eV of that one were tested too, and some lower ones, as where its prefactor is large. Its rate adds the waiting time over any of them that lengthens the wait by a quarter or more in some method. An untested one may still be the slowest. A rate is along that one way, and counts no time in any minimum but the start. A hop's end may fall further. A single hop may be undone, so these aren't the activation energies of diffusion. A hop is a site's lowest of its sort in r²SCAN, even where the defect would sooner ionise. A site has no value where none of that sort was converged, and may have none where its search suggests a lower one, so those that have one needn't be typical. Nor has it one in a method in which the hop is shallow, with a filled level at its start or a counted saddle over the conduction edge or within 0.3 eV of it. Rates are from harmonic transition-state theory with quantum modes and no thermal expansion, times Skodje and Truhlar's tunnelling factor for a parabolic barrier. A prefactor is one saddle's rate divided by exp(−barrier/kT), so it includes the zero-point energy, which the barrier leaves out. Every method's rate has r²SCAN's prefactor, in which any other mode within 15 cm⁻¹ of zero counts as 15. Two sites of a cell that give the same values, as where they lead to one form, count once. The methods share their sites, so they can agree on a difference that is only the sites' scatter, and the margin is only about one standard error of a difference. Against the RPA at the same structures, 36 barriers of defects with H were on average 12% lower in r²SCAN, and 7 to 8% in HSE06 and DD-PBE0, while HISS's scattered by 12%. For 24 of bare vacancies, the root mean square difference was 5% in HSE06 and DD-PBE0, 10% in r²SCAN and 14% in HISS. Converged again in cells eight times as large, in r²SCAN at the lower cutoff, 61 barriers moved by 0.10 eV (root mean square; 12% of their mean), and most where the defect rearranges the film widely. Nine more had saddles whose filled level lay over r²SCAN's conduction edge or within 0.3 eV of it, and at least four of those ionised. Even with their electrons kept at the defect, the nine fell by 25% on average (17% in HSE06 at those structures), and two by over 75%. We found no measured barrier or rate that is known to be this defect's, so these values are unchecked. Models of films' anneals and transistors' drift that were built on like calculations have missed their tests against measurements."], "members": [{"member": "In:Ga:Zn = 0:1:0, cooled at 10 K/ps", "note": "Over 8 of 8 sites, with a standard error of about 0.81.", "r²SCAN": 0.9, "HSE06": 1.1, "DD-PBE0": 1.1, "HISS": 0.9, "HSE06, relaxed": 1.0}, {"member": "In:Ga:Zn = 0:5:1, cooled at 10 K/ps", "note": "Over 7 of 8 sites, with a standard error of about 1.45.", "r²SCAN": 5.1, "HSE06": 5.3, "DD-PBE0": 5.3, "HISS": 5.3, "HSE06, relaxed": 5.3}, {"member": "In:Ga:Zn = 0:2:1, cooled at 10 K/ps", "note": "Over 8 of 8 sites, with a standard error of about 1.14.", "r²SCAN": 6.2, "HSE06": 6.2, "DD-PBE0": 6.3, "HISS": 6.4, "HSE06, relaxed": 6.2}, {"member": "In:Ga:Zn = 0:1:1, cooled at 10 K/ps", "note": "Over 8 of 8 sites, with a standard error of about 1.34.", "r²SCAN": 6.2, "HSE06": 6.3, "DD-PBE0": 6.3, "HISS": 6.1, "HSE06, relaxed": 6.3}, {"member": "In:Ga:Zn = 0:1:2, cooled at 30 K/ps", "note": "Over 7 of 7 sites, with a standard error of about 0.98.", "r²SCAN": 5.4, "HSE06": 5.4, "DD-PBE0": 5.5, "HISS": 5.5, "HSE06, relaxed": 5.3}, {"member": "In:Ga:Zn = 0:1:5, cooled at 30 K/ps", "note": "Over 6 of 7 sites, with a standard error of about 1.05.", "r²SCAN": 5.6, "HSE06": 5.6, "DD-PBE0": 5.5, "HISS": 5.4, "HSE06, relaxed": 5.6}], "agreement": {"margin": 2.05, "all methods": {"on_each_member's_sign": {"agree": 5, "disagree": 0, "too_close_to_tell": 1}, "on_each_pair's_order": {"agree": 5, "disagree": 0, "too_close_to_tell": 10}}, "HSE06 against r²SCAN": {"on_each_member's_sign": {"agree": 5, "disagree": 0, "too_close_to_tell": 1}, "on_each_pair's_order": {"agree": 5, "disagree": 0, "too_close_to_tell": 10}, "mean_difference": 0.0833, "mean_absolute_difference_as_percent_of_the_mean_size": 1.7, "mean_absolute_difference_in_changes_between_members_as_percent_of_their_mean_size": null}, "DD-PBE0 against r²SCAN": {"on_each_member's_sign": {"agree": 5, "disagree": 0, "too_close_to_tell": 1}, "on_each_pair's_order": {"agree": 5, "disagree": 0, "too_close_to_tell": 10}, "mean_difference": 0.1, "mean_absolute_difference_as_percent_of_the_mean_size": 2.7, "mean_absolute_difference_in_changes_between_members_as_percent_of_their_mean_size": null}, "HISS against r²SCAN": {"on_each_member's_sign": {"agree": 5, "disagree": 0, "too_close_to_tell": 1}, "on_each_pair's_order": {"agree": 5, "disagree": 0, "too_close_to_tell": 10}, "mean_difference": 0.0333, "mean_absolute_difference_as_percent_of_the_mean_size": 2.7, "mean_absolute_difference_in_changes_between_members_as_percent_of_their_mean_size": null}, "HSE06, relaxed against r²SCAN": {"on_each_member's_sign": {"agree": 5, "disagree": 0, "too_close_to_tell": 1}, "on_each_pair's_order": {"agree": 5, "disagree": 0, "too_close_to_tell": 10}, "mean_difference": 0.05, "mean_absolute_difference_as_percent_of_the_mean_size": 1.7, "mean_absolute_difference_in_changes_between_members_as_percent_of_their_mean_size": null}}}]}